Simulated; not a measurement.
{"formula": "CaLaNiSi", "space_group": "R3m", "property": "optical response and colour of a metal", "method": {"name": "r²SCAN+rVV10", "program": "dft", "known_error": "In our tests on 21 metals, its reflectance near 633 nm missed the measured one by 4 percentage points in the median, but by 19 to 28 in copper, TiN and AuAl₂, and in an earlier test by 38 in VN."}, "notes": ["The spectrum is that of independent particles, without local fields or spin–orbit coupling. The free electrons' damping isn't calculated, but taken as 0.1 eV. The transitions between bands are smeared by 0.1 eV, and their lifetimes, which would smooth peaks and dips, are left out.", "A reflectance is a flat surface's at normal incidence, and the colour is that of its mirror reflection in daylight. They and ε are means over polarisations. The film is free-standing and has that mean ε, and the sunlight is AM1.5G. The sphere is far smaller than the wavelength, and a value for a range is a mean over photon energy. The dip is the lowest clear local minimum from 390 to 750 nm, and its place is only rough.", "Local fields would change ε most for light polarised perpendicular to its layers. r²SCAN+rVV10 misplaces the f levels of La, so the transitions from or to them are unreliable.", "The lowest plasmon is taken as the first energy at which ε₁ rises through zero with an ε₂ under 2, or under 5 if that zero is sharp. The strongest peak of energy loss can lie far higher. Over 8 eV ε₁ often grazes zero, so the plasmon can be many eV wide, and another zero could have counted. Its energy hasn't been tested against measurement."], "structure": {"cell": {"a": 4.033, "c": 22.847}, "sites": [["Ca", "3a", 0, 0, 0], ["La", "3a", 0, 0, 0.1701], ["Ni", "3a", 0, 0, 0.7525], ["Si", "3a", 0, 0, 0.4181]], "relaxed_in": "r²SCAN+rVV10", "starting_structure": "a calculated one from the Alexandria database"}, "values": {"unscreened_plasma_energy_of_free_electrons_eV": 2.94, "least_unscreened_plasma_energy_over_polarisations_eV": 1.91, "polarisation_of_plasmon_and_onset": "across c", "lowest_plasmon_eV": 12.17, "interband_onset_eV": null, "reflectance_percent": {"450 nm": 44, "550 nm": 40, "633 nm": 51, "650 nm": 50}, "permittivity_at_633_nm": {"ε1": -3.3, "ε2": 11}, "dip_in_reflectance": {"wavelength_nm": 550, "reflectance_percent": 40}, "interband_ε2": {"0.5 eV": 57, "0.75 eV": 58, "1 eV": 26, "1.25 eV": 29, "1.5 eV": 13, "2 eV": 10, "3 eV": 7.4, "5 eV": 3.9}, "plasmonic_quality_−ε1/ε2_at_633_nm": 0.31, "colour_CIELAB": {"L*": 73, "a*": 4, "b*": 0, "C*": 4}, "sunlight_absorbed_by_an_opaque_piece_percent": 44, "daylight_through_a_10_nm_film_percent": 42, "width_of_hyperbolic_range_eV": 0.0, "absorption_of_a_small_sphere_in_water_um2_per_um3": {"400 to 700 nm": 27, "700 to 1350 nm": 7.6}, "mean_interband_ε2_from_800_to_2500_nm": 37}, "ground_state": {"method": "r²SCAN+rVV10", "program": "dft", "energy_above_hull_meV_per_atom": 79, "magnetic_order": "none"}, "notes_on_the_results": {"notes": ["The free electrons' plasma energy is 2.94 eV (3.3 across c and 1.9 along c). The plasmon is given for light polarised across c, where the crystal conducts best. That polarisation's ε₁ first rises through zero at 0.37 eV, but with an ε₂ of 65 that is too damped to count as a plasmon. The lowest zero that is sharp, or has little loss, is the plasmon at 12.17 eV. By axis, the lowest plasmons are: none under 8 eV (a zero at 0.37 eV is too damped) across c and 6.92 eV (a zero at 0.24 eV is too damped) along c.", "Up to 8 eV, the mean ε₂ of the transitions between bands has local peaks of 66 at 0.6 eV and 7.0 at 5.4 eV. For light polarised across c, the ε₂ of the transitions between bands is already over 1 at 0.3 eV, the lowest energy that is looked at, so no onset is given. A clear window, in which it stays under 1 just above the plasmon, is looked for only where the plasmon lies under 5 eV.", "At 633 nm, by axis, ε is −4.9 + 11i across c and −0.01 + 9.6i along c. Depending on the polarisation, it reflects 55% across c and 41% along c, a contrast of 14 points.", "Between 0.5 and 5 eV, a small sphere of it in water absorbs with its most prominent peak at 4.68 eV, where its cross-section for each volume is 74 μm² per μm³ and ε is −1.4 + 5.8i for the polarisation that absorbs most. The sphere's plasmon needs ε₁ near −3.5 and a small ε₂.", "From 2.78 eV to 4.53 eV, ε₁ is negative for one polarisation and positive for another, and that is the widest of several such stretches. But to count as hyperbolic it has to be larger in size than ε₂ in both, and no such range is 0.05 eV wide. Within that stretch it comes nearest at 3.76 eV, where ε is −2.0 + 4.2i across c and 2.0 + 4.1i along c."]}, "run_times": {"this_property": ["r²SCAN+rVV10 single point with independent-particle optics (4 atoms, 578 k-points, 289-point k-mesh for the optics, 75 bands, k·p interpolation between the k-points): 38 s on 4 vCPUs (AMD EPYC)."]}}